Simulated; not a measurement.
{"material": "amorphous Mg₂Y₂O₅ on Ge", "family": "amorphous insulators on silicon, germanium and other cubic channels", "design": {"channel": "Ge", "host": "Y", "guest": "Mg", "share": 0.5, "nitrogen": 0}, "what": "one cell of amorphous Mg₂Y₂O₅", "formula": "Mg24Y24O60", "method": "Quenched from the melt with the learned potential PET-MAD, which also gave the vibrations, and relaxed with its cell in r²SCAN (our DFT code). The gap with vibrations is from one snapshot, so its difference from the gap at rest is noisy. A gap is at Γ. It passes over one filled level for every 20 anions, and up to as many empty ones that are spread over fewer than ten atoms. The optical permittivity is from r²SCAN in VASP.", "check_against_measurements": {"summary": "This method failed its check, against internal photoemission from one group on 12 channels and photoemission from seven groups on silicon. Between channels, a change in the insulator's conduction edge over the channel's valence edge was 0.68 eV off (root mean square), where 0.5 was allowed and predicting no change gives 0.70. A change of insulator was 0.69 eV off for electrons, against 0.64, and 0.87 for holes, against 0.92. Without silica, both were about twice as far off as predicting no change. Against internal photoemission, the conduction edges of insulators other than silica lay 0.5 eV too low on silicon, on average, and 0.5 eV too high on germanium. Barriers for holes were 0.7 eV too high on average, and Al₂O₃'s and HfO₂'s on silicon 0.9 to 2.3 eV too high. Nine of the alloy channels weren't compared, SiGe among them. The channel's gap, which the barrier for electrons subtracts, is unchecked, as are the density, the permittivity and the bonds.", "properties": {}}, "caveats": ["By our own rule, a cell is partly crystallised if its cations' strongest Bragg peak is over half a perfect crystal's. Glassy ones have 0.15 to 0.4 of it, and some lie between.", "The hybrid's gaps of these glasses can miss those of real films by about 2 eV either way. Silica's is 9.9 eV against a measured 8.9 (Afanas'ev and Stesmans, 2000)."], "quench_ps": 13.8, "partly_crystallised": false, "density_g_cm3": 4.26, "optical_permittivity_zz": 3.489, "gap_ev": {"r2scan": 4.078, "hse06": 5.034, "dielectric_dependent_pbe0": 6.102, "dielectric_dependent_pbe0_with_vibrations": 5.875}, "cations": {"Mg": {"anions_around": 4.5, "median_bond_angstrom": 2.021}, "Y": {"anions_around": 6.542, "median_bond_angstrom": 2.301}}, "largest_force_left_ev_angstrom": 0.018, "structure_from_learned_potential": {"lattice_angstrom": [[11.296, 0.0, 0.0], [0.0, 11.296, 0.0], [0.0, 0.0, 11.296]], "sites_fractional": [["O", 0.3624, 0.3528, 0.6574], ["Mg", 0.244, 0.134, 0.3156], ["O", 0.2144, 0.4724, 0.4213], ["O", 0.7402, 0.1624, 0.9665], ["Mg", 0.0643, 0.4581, 0.0327], ["Mg", 0.7536, 0.7698, 0.7578], ["O", 0.4704, 0.526, 0.4353], ["Y", 0.3542, 0.8628, 0.2323], ["Mg", 0.4626, 0.6067, 0.2796], ["O", 0.8003, 0.2234, 0.5723], ["O", 0.6367, 0.3896, 0.9121], ["Y", 0.7911, 0.3347, 0.0528], ["Mg", 0.8087, 0.0808, 0.1301], ["Y", 0.8162, 0.5671, 0.2438], ["O", 0.8262, 0.632, 0.8329], ["O", 0.4546, 0.0957, 0.5586], ["Mg", 0.3678, 0.9616, 0.63], ["Mg", 0.0957, 0.991, 0.8053], ["O", 0.7869, 0.8654, 0.9051], ["O", 0.1484, 0.2098, 0.1921], ["O", 0.1767, 0.0707, 0.9399], ["O", 0.3909, 0.2857, 0.881], ["O", 0.0276, 0.8176, 0.1326], ["O", 0.2852, 0.7699, 0.0617], ["O", 0.9755, 0.0542, 0.4975], ["Mg", 0.5291, 0.0391, 0.1375], ["Y", 0.2991, 0.227, 0.063], ["Y", 0.9524, 0.4973, 0.7763], ["O", 0.9756, 0.3074, 0.4278], ["O", 0.4915, 0.9874, 0.2998], ["O", 0.5519, 0.5298, 0.702], ["O", 0.1682, 0.529, 0.1534], ["O", 0.326, 0.5666, 0.8985], ["Mg", 0.8678, 0.8485, 0.2039], ["Y", 0.3377, 0.9451, 0.937], ["Y", 0.6434, 0.7898, 0.041], ["Y", 0.0922, 0.0148, 0.1265], ["O", 0.8018, 0.7622, 0.3404], ["O", 0.9784, 0.5445, 0.5915], ["O", 0.5389, 0.9565, 0.9791], ["Y", 0.0861, 0.1805, 0.5916], ["O", 0.074, 0.7853, 0.4563], ["Mg", 0.4838, 0.1242, 0.3966], ["Y", 0.2459, 0.4127, 0.81], ["O", 0.1891, 0.0019, 0.6569], ["O", 0.5788, 0.642, 0.9311], ["O", 0.9307, 0.0124, 0.2613], ["O", 0.9126, 0.3406, 0.894], ["Y", 0.353, 0.3482, 0.4622], ["Mg", 0.6838, 0.5365, 0.8182], ["O", 0.4342, 0.0434, 0.7904], ["Y", 0.9063, 0.687, 0.4871], ["Mg", 0.3297, 0.6374, 0.4842], ["Mg", 0.2031, 0.7052, 0.9026], ["O", 0.7808, 0.435, 0.686], ["O", 0.6786, 0.4592, 0.1553], ["Mg", 0.1357, 0.4875, 0.571], ["Y", 0.9388, 0.7422, 0.9562], ["O", 0.1565, 0.3279, 0.9614], ["Mg", 0.3152, 0.5816, 0.0752], ["O", 0.5121, 0.207, 0.0919], ["O", 0.0722, 0.8208, 0.8295], ["Y", 0.5606, 0.324, 0.2386], ["Y", 0.1252, 0.6902, 0.2576], ["O", 0.7075, 0.944, 0.1725], ["O", 0.9354, 0.4252, 0.1468], ["O", 0.7689, 0.5136, 0.4368], ["Y", 0.0833, 0.3941, 0.2908], ["Mg", 0.8781, 0.4076, 0.5307], ["O", 0.5397, 0.7544, 0.2211], ["O", 0.3879, 0.2351, 0.2966], ["Mg", 0.5835, 0.9475, 0.8017], ["O", 0.7078, 0.0574, 0.7516], ["O", 0.5828, 0.2547, 0.7157], ["O", 0.4408, 0.4871, 0.1527], ["Mg", 0.0494, 0.9454, 0.391], ["Mg", 0.6262, 0.1578, 0.5739], ["Y", 0.8483, 0.1637, 0.383], ["Mg", 0.5624, 0.5028, 0.0307], ["Mg", 0.4997, 0.3891, 0.7818], ["Mg", 0.8325, 0.0318, 0.8909], ["O", 0.0655, 0.5848, 0.9135], ["O", 0.3058, 0.811, 0.8044], ["O", 0.7478, 0.2204, 0.2191], ["Y", 0.1727, 0.7931, 0.6394], ["Mg", 0.4102, 0.1902, 0.6979], ["O", 0.1934, 0.965, 0.2986], ["O", 0.9578, 0.1006, 0.7687], ["Y", 0.4417, 0.6809, 0.7576], ["O", 0.991, 0.5779, 0.3292], ["O", 0.0944, 0.3587, 0.6908], ["O", 0.8462, 0.812, 0.6215], ["O", 0.8089, 0.7063, 0.1039], ["Mg", 0.0339, 0.2042, 0.9199], ["Y", 0.7817, 0.2569, 0.7635], ["O", 0.7051, 0.0304, 0.4649], ["O", 0.2422, 0.602, 0.647], ["O", 0.3374, 0.0324, 0.1126], ["Y", 0.5574, 0.1744, 0.9092], ["O", 0.353, 0.7985, 0.5649], ["O", 0.5885, 0.7998, 0.7266], ["Y", 0.6209, 0.4515, 0.5394], ["Y", 0.8356, 0.9985, 0.615], ["Y", 0.6461, 0.8781, 0.3473], ["O", 0.9459, 0.0796, 0.0199], ["O", 0.3118, 0.6938, 0.3167], ["O", 0.5731, 0.2813, 0.4393], ["O", 0.2179, 0.2095, 0.4663]]}, "structure_after_r2scan": {"lattice_angstrom": [[11.496, 0.065, -0.022], [0.065, 10.906, 0.067], [-0.022, 0.067, 11.432]], "sites_fractional": [["O", 0.3501, 0.3514, 0.6584], ["Mg", 0.2403, 0.1412, 0.3184], ["O", 0.2226, 0.4997, 0.4416], ["O", 0.7233, 0.1441, 0.9888], ["Mg", 0.0682, 0.452, 0.0466], ["Mg", 0.7558, 0.7711, 0.7615], ["O", 0.477, 0.5221, 0.4206], ["Y", 0.3654, 0.8824, 0.2173], ["Mg", 0.4673, 0.6077, 0.2652], ["O", 0.7914, 0.2285, 0.5701], ["O", 0.6424, 0.3789, 0.9028], ["Y", 0.7965, 0.3256, 0.0497], ["Mg", 0.8244, 0.0787, 0.1389], ["Y", 0.8195, 0.5591, 0.2414], ["O", 0.825, 0.6287, 0.84], ["O", 0.4502, 0.0761, 0.5547], ["Mg", 0.3649, 0.943, 0.6473], ["Mg", 0.0898, 0.9789, 0.7934], ["O", 0.7895, 0.8683, 0.9066], ["O", 0.1488, 0.2286, 0.2012], ["O", 0.1566, 0.0502, 0.9279], ["O", 0.3958, 0.3085, 0.8975], ["O", 0.0338, 0.8219, 0.1294], ["O", 0.3016, 0.7849, 0.0616], ["O", 0.9724, 0.0468, 0.5005], ["Mg", 0.588, 0.0538, 0.1323], ["Y", 0.3136, 0.2634, 0.0921], ["Y", 0.9564, 0.5022, 0.7743], ["O", 0.9731, 0.3021, 0.4315], ["O", 0.5106, 0.9992, 0.281], ["O", 0.5477, 0.5358, 0.6965], ["O", 0.1771, 0.527, 0.1595], ["O", 0.3271, 0.5705, 0.899], ["Mg", 0.8775, 0.8433, 0.2039], ["Y", 0.3295, 0.9531, 0.9397], ["Y", 0.6506, 0.7838, 0.0418], ["Y", 0.1003, 0.0324, 0.1201], ["O", 0.8061, 0.7565, 0.3367], ["O", 0.9754, 0.5308, 0.5836], ["O", 0.5374, 0.9578, 0.9894], ["Y", 0.0866, 0.1754, 0.5882], ["O", 0.0749, 0.7827, 0.4516], ["Mg", 0.4811, 0.1197, 0.3951], ["Y", 0.2391, 0.4107, 0.8197], ["O", 0.1862, 0.9987, 0.6477], ["O", 0.5779, 0.6361, 0.9309], ["O", 0.9375, 0.0151, 0.2628], ["O", 0.9038, 0.3382, 0.8855], ["Y", 0.3546, 0.3552, 0.4623], ["Mg", 0.6834, 0.5349, 0.815], ["O", 0.4348, 0.0494, 0.7957], ["Y", 0.9084, 0.6822, 0.4818], ["Mg", 0.3412, 0.6391, 0.4617], ["Mg", 0.1909, 0.6867, 0.8612], ["O", 0.7759, 0.4447, 0.6821], ["O", 0.6792, 0.4564, 0.1458], ["Mg", 0.1346, 0.4779, 0.5847], ["Y", 0.9429, 0.7412, 0.9582], ["O", 0.1573, 0.3221, 0.9683], ["Mg", 0.314, 0.5959, 0.0698], ["O", 0.515, 0.2186, 0.0989], ["O", 0.0597, 0.8059, 0.8064], ["Y", 0.5685, 0.3277, 0.2467], ["Y", 0.1333, 0.6964, 0.2588], ["O", 0.7239, 0.9386, 0.1708], ["O", 0.9367, 0.4135, 0.1524], ["O", 0.7656, 0.5037, 0.4293], ["Y", 0.0839, 0.3939, 0.3037], ["Mg", 0.8721, 0.4, 0.5315], ["O", 0.5528, 0.7524, 0.2164], ["O", 0.3846, 0.2417, 0.2994], ["Mg", 0.5868, 0.9549, 0.8159], ["O", 0.7065, 0.0631, 0.7524], ["O", 0.573, 0.2599, 0.7037], ["O", 0.4366, 0.4815, 0.1447], ["Mg", 0.0523, 0.9492, 0.3861], ["Mg", 0.6239, 0.1476, 0.5734], ["Y", 0.8452, 0.1599, 0.387], ["Mg", 0.5569, 0.4866, 0.0224], ["Mg", 0.4865, 0.3942, 0.7718], ["Mg", 0.8334, 0.0393, 0.898], ["O", 0.0603, 0.5783, 0.9254], ["O", 0.3012, 0.822, 0.7967], ["O", 0.7409, 0.212, 0.2253], ["Y", 0.164, 0.7846, 0.6297], ["Mg", 0.413, 0.1839, 0.6842], ["O", 0.1981, 0.9675, 0.2986], ["O", 0.9519, 0.0933, 0.7665], ["Y", 0.4474, 0.6871, 0.7724], ["O", 0.9938, 0.581, 0.3227], ["O", 0.0913, 0.3409, 0.7028], ["O", 0.8408, 0.8022, 0.6192], ["O", 0.8181, 0.7018, 0.1029], ["Mg", 0.0364, 0.2058, 0.9046], ["Y", 0.7704, 0.2634, 0.7599], ["O", 0.7085, 0.0233, 0.4673], ["O", 0.1811, 0.5923, 0.7055], ["O", 0.3105, 0.0577, 0.1069], ["Y", 0.5484, 0.186, 0.9151], ["O", 0.3484, 0.7683, 0.5773], ["O", 0.5899, 0.8061, 0.7379], ["Y", 0.6231, 0.4468, 0.54], ["Y", 0.8364, 0.9955, 0.6205], ["Y", 0.6536, 0.8739, 0.3416], ["O", 0.945, 0.1087, 0.0248], ["O", 0.3235, 0.7056, 0.304], ["O", 0.5671, 0.2745, 0.4433], ["O", 0.207, 0.2315, 0.4589]]}, "run_times": ["r²SCAN and HSE06 on the channel's crystal in our DFT code (8 atoms): 44 s on 16 vCPUs (Intel Xeon).", "melt, quench and vibrations of the glass with PET-MAD, 6 runs (108 atoms): 1,428 to 1,977 s each on 4 vCPUs (AMD EPYC).", "r²SCAN relaxation of the glass in our DFT code, 6 runs (108 atoms): 84 to 479 s each on 16 vCPUs (AMD EPYC, Intel Xeon).", "levels of the glass in our DFT code, once with HSE06 and twice with dielectric-dependent PBE0, 6 runs (108 atoms): 195 to 563 s each on 16 vCPUs (AMD EPYC, Intel Xeon).", "melt and quench of the insulator on the channel with PET-MAD, 10 runs (239 atoms): 524 to 2,145 s each on 16 vCPUs (AMD EPYC, Intel Xeon).", "r²SCAN relaxation of the stack in our DFT code, 10 runs (239 atoms): 228 to 944 s each on 16 vCPUs (AMD EPYC, Intel Xeon)."]}